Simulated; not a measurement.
{"formula": "Ba14SrIr", "space_group": "Imm2", "property": "relaxed structure and formation energy", "method": {"name": "r²SCAN", "program": "dft", "known_error": "On alloys and other crystals with few anions or none in our tests, it missed measured formation enthalpies by 0.05 eV per atom and volumes by 1.5% on average. Its competing phases and elements may have used any of our builds. Put on one zero, their energies agreed within 0.13 meV per atom in nine of ten, but about one magnetic run in fifty ended in another state."}, "notes": ["The values with spin–orbit coupling rest on a further run, with no atom moved and the spins started along c. All the others leave it out.", "The hull is built from a list of measured and predicted phases of these elements, in the same method. Most of those were relaxed by a learned potential and then loosely by DFT, which in a few left the potential's cell as it was.", "In our tests the cohesive energies of 22 transition metals missed by 0.4 eV per atom on average, and a compound carries its elements' errors in proportion.", "The states at the Fermi level are averaged over about 0.1 eV.", "A label such as Ba1 counts that element's sites, in the structure's order.", "The formation energy is relative to bcc Ba, fcc Sr (ferromagnetic in r²SCAN, unlike the real metal; the moments lower that metal by about 8 meV per Sr atom) and fcc Ir.", "Our list of phases has no other structure of this formula, so none was compared."], "caution": "Some of these results are doubtful; see the notes after them.", "values": {"formation_energy_eV_per_atom": -0.001, "energy_above_hull_meV_per_atom": 88, "cohesive_energy_eV_per_atom": 2.34, "band_gap_eV": 0.0, "states_at_fermi_level_per_eV_per_atom": 0.83, "unenhanced_sommerfeld_coefficient_mJ_per_K2_per_mol_of_atoms": 1.95, "density_g_per_cm3": 3.78, "volume_Å3_per_atom": 60.49, "magnetic_order": "ferrimagnetic", "kind_of_order_is_decided_in_this_method": true, "net_moment_μB_per_formula_unit": 0.12, "formation_energy_with_spin_orbit_eV_per_atom": 0.004, "band_gap_with_spin_orbit_eV": 0.0, "states_at_fermi_level_with_spin_orbit_per_eV_per_atom": 0.83, "dimensions_of_bonding": 3, "is_polar": true, "nearest_neighbours_Å": {"Ba–Ir": 3.06, "Ba–Ba": 3.85, "Ba–Sr": 4.21}, "neighbours": {"Ba1": "8 Ba at 4.39 to 4.74 Å", "Ba2 and Ba4": "10 Ba at 4.28 to 4.85 Å", "Ba3": "8 Ba at 4.42 to 4.73 Å", "Ba5 and Ba6": "11 Ba at 4.20 to 4.85 Å", "Ba7 and Ba10": "10 Ba at 4.18 to 4.93 Å and 1 Sr at 4.39 to 4.46 Å", "Ba8 and Ba9": "1 Ir at 3.06 to 3.09 Å, 7 Ba at 3.85 to 4.64 Å and 1 Sr at 4.22 Å", "Ba11 and Ba12": "1 Ir at 3.41 to 3.44 Å, 9 Ba at 3.89 to 4.93 Å and 1 Sr at 4.21 to 4.23 Å", "Ba13": "1 Ir at 3.38 Å, 8 Ba at 3.85 to 4.48 Å and 2 Sr at 4.35 and 4.84 Å", "Sr": "12 Ba at 4.21 to 4.84 Å", "Ir": "8 Ba at 3.06 to 3.44 Å"}, "lowest_mixture_of_other_formulas": [{"formula": "Ba13Sr2", "space_group": "P-1", "share_of_atoms": 0.469, "formation_energy_eV_per_atom": -0.022, "structure_is_from": "Alexandria"}, {"formula": "Ba6Ir", "space_group": "Pnma", "share_of_atoms": 0.438, "formation_energy_eV_per_atom": -0.181, "structure_is_from": "Alexandria"}, {"formula": "Ba", "share_of_atoms": 0.094}], "energy_above_that_mixture_meV_per_atom": 88}, "structure": {"cell": {"a": 11.232, "b": 23.684, "c": 14.553}, "sites": [["Ba", "2a", 0, 0, 0], ["Ba", "2a", 0, 0, 0.4704], ["Ba", "2b", 0, 0.5, 0.0014], ["Ba", "2b", 0, 0.5, 0.48], ["Ba", "4c", 0.207, 0, 0.7348], ["Ba", "4c", 0.2899, 0, 0.2368], ["Ba", "4d", 0, 0.1156, 0.2361], ["Ba", "4d", 0, 0.148, 0.8012], ["Ba", "4d", 0, 0.3521, 0.7926], ["Ba", "4d", 0, 0.39, 0.2466], ["Ba", "8e", 0.1732, 0.1596, 0.5393], ["Ba", "8e", 0.1763, 0.3375, 0.5372], ["Ba", "8e", 0.233, 0.2512, 0.2735], ["Sr", "4d", 0, 0.2538, 0.0347], ["Ir", "4d", 0, 0.2488, 0.6664]], "relaxed_in": "r²SCAN", "before_relaxation": {"source": "a calculated one from the Alexandria database", "space_group": "Amm2", "cell": {"a": 12.012, "b": 11.165, "c": 14.096}, "sites": [["Ba", "2a", 0, 0, 0], ["Ba", "2a", 0, 0, 0.4707], ["Ba", "4c", 0.2374, 0, 0.2329], ["Ba", "4c", 0.2851, 0, 0.7852], ["Ba", "4d", 0, 0.2189, 0.7333], ["Ba", "4e", 0.5, 0.2426, 0.2617], ["Ba", "8f", 0.3181, 0.1798, 0.523], ["Sr", "2b", 0.5, 0, 0.0196], ["Ir", "2b", 0.5, 0, 0.648]]}}, "notes_on_the_results": {"notes": ["DFT reaches this structure both by itself and after a learned potential has taken the relaxation's first steps. No distortion of lower symmetry was looked for, except any that an order of spins or orbitals brings, so the crystal may be unstable against one.", "The crystal's relaxation began in space group Amm2 with 16 atoms in the primitive cell, and didn't keep that symmetry.", "Only some starts reach its moments, and DFT often gives such a metal moments that the real one lacks, so this one's may not be real.", "Against the structure on which the magnetic orders were first compared, the lowest one's relaxation shifts atoms by up to 0.10 Å."]}, "run_times": {"relaxation_and_ground_state": ["The learned potential PET-MAD, first guess at the structure, which DFT may not use (16 atoms): 12 s on 4 vCPUs (AMD EPYC).", "r²SCAN single point, 3 runs (16 atoms): from 61 s (45 k-points, light settings) to 5.2 min (16 k-points, spin-polarised) on 4 vCPUs (Intel Xeon), summing to 9.1 min.", "r²SCAN single point, 13 runs (spin-polarised, light settings): from 92 s (16 atoms, 45 k-points) to 22 min (32 atoms, 32 k-points) on 16 vCPUs (Intel Xeon), summing to 75 min.", "r²SCAN relaxation, 12 runs: from 66 s (16 atoms, 108 k-points, 2 steps) to 20 min (32 atoms, 24 k-points, spin-polarised, 6 steps) on 16 vCPUs (Intel Xeon), summing to 96 min.", "r²SCAN single point (32 atoms, 32 k-points, spin-polarised, light settings): 28 min on 16 vCPUs (Intel Xeon).", "r²SCAN single point (32 atoms, 72 k-points, spin-polarised): 89 min on 32 vCPUs (Intel Xeon).", "r²SCAN single point, with its SCF unconverged (32 atoms, 72 k-points, spin-polarised): 46 min on 16 vCPUs (Intel Xeon).", "r²SCAN single point with band energies (32 atoms, 72 k-points, bands at 46 k-points, spin-polarised): 16 min on 16 vCPUs (Intel Xeon).", "r²SCAN single point with density of states (32 atoms, 16 k-points, 128-point k-mesh for the density of states, spin-polarised): 4.2 min on 16 vCPUs (Intel Xeon).", "r²SCAN+SOC single point with density of states (32 atoms, 16 k-points, 128-point k-mesh for the density of states): 26 min on 16 vCPUs (Intel Xeon).", "Together these used 126 vCPU-hours."]}}